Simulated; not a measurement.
{"formula": "Cs2CdGe3S8", "space_group": "P2_12_12_1", "property": "relaxed structure and ground state", "method": {"name": "HSE06", "program": "VASP 6.6.1", "in_general": "The crystal is relaxed with density functional theory in VASP, a plane-wave PAW code, using HSE06, a hybrid functional with a quarter of exact exchange at short range, with spin. DFT starts from a learned potential's guess (PET-MAD or PET-OMat) where that lies near the starting structure, and from the starting structure too where the guess goes far. A few collinear magnetic orders are tried wherever a moment survives, and the relaxation keeps the starting symmetry unless such an order lowers it. All this is at 0 K, for perfectly ordered crystals, without zero-point energy, spin–orbit coupling, a Hubbard U or long-range dispersion forces. VASP gives the energies, forces and stresses, and our own optimiser moves the atoms and the cell, with the stress corrected for the finite cutoff."}, "structure": {"cell": {"a": 7.558, "b": 13.585, "c": 17.248}, "sites": [["Cs", "4a", 0.2242, 0.2132, 0.3486], ["Cs", "4a", 0.2475, 0.1369, 0.9402], ["Cd", "4a", 0.0291, 0.9923, 0.6485], ["Ge", "4a", 0.0329, 0.5342, 0.3476], ["Ge", "4a", 0.2261, 0.5447, 0.6812], ["Ge", "4a", 0.2399, 0.5426, 0.0205], ["S", "4a", 0.0009, 0.1092, 0.7628], ["S", "4a", 0.0164, 0.4335, 0.2421], ["S", "4a", 0.0078, 0.0965, 0.5251], ["S", "4a", 0.019, 0.4274, 0.4495], ["S", "4a", 0.2071, 0.1231, 0.1499], ["S", "4a", 0.2023, 0.3893, 0.6366], ["S", "4a", 0.2359, 0.3857, 0.0632], ["S", "4a", 0.2332, 0.3743, 0.8476]], "relaxed_in": "HSE06", "starting_structure": "a measured one from the Crystallography Open Database", "before_relaxation": {"space_group": "P2_12_12_1", "cell": {"a": 7.419, "b": 12.51, "c": 17.084}, "sites": [["Cs", "4a", 0.231, 0.1928, 0.3487], ["Cs", "4a", 0.2479, 0.1322, 0.9452], ["Cd", "4a", 0.0298, 0.9992, 0.6518], ["Ge", "4a", 0.029, 0.5297, 0.3461], ["Ge", "4a", 0.2315, 0.5481, 0.6774], ["Ge", "4a", 0.239, 0.5552, 0.0172], ["S", "4a", 0.0041, 0.1182, 0.7701], ["S", "4a", 0.009, 0.4218, 0.2393], ["S", "4a", 0.0097, 0.1158, 0.5307], ["S", "4a", 0.0124, 0.4124, 0.448], ["S", "4a", 0.2104, 0.1294, 0.15], ["S", "4a", 0.2138, 0.3768, 0.6371], ["S", "4a", 0.2323, 0.3833, 0.056], ["S", "4a", 0.2336, 0.3716, 0.8437]]}}, "values": {"volume_Å3_per_atom": 31.62, "density_g_per_cm3": 3.2, "formation_energy_eV_per_atom": -0.792, "magnetic_order": "none"}, "measured": ["Measured at an unlisted temperature: a = 7.419 Å, b = 12.510 Å and c = 17.084 Å (Morris et al., Chemistry of Materials, 2013; COD 4001809). The relaxed volume is 11.7% larger. In the measured cell, the relaxed fractional coordinates put every atom within 0.26 Å of its measured place."], "notes_on_the_results": {"notes": ["Relaxed Cs₂CdGe₃S₈: space group P2_12_12_1, 56 atoms in the primitive cell, 31.62 Å³ per atom, 3.20 g/cm³", "Neighbours: Cs1 has 8 S at 3.64 to 4.19 Å [2 more S at 4.49 to 4.55 Å]. Cs2 has 9 S at 3.60 to 3.99 Å. Cd has 4 S (2 at 2.54, 1 at 2.55 and 1 at 2.56 Å) [CdS₄ tetrahedron, angles 103 to 116°]. Ge1, Ge2 and Ge3 have 4 S at 2.15 to 2.28 Å [GeS₄ tetrahedron, angles 95 to 118°]. S1 and S5 have 1 Ge at 2.15 to 2.18 Å, 1 Cd at 2.54 Å (Ge–S–Cd 99 to 108°) and 2 Cs at 3.60 to 3.73 Å. S2, S4 and S6 have 2 Ge at 2.23 to 2.28 Å (84 to 106° apart) and 2 Cs at 3.73 to 4.19 Å. S3 has 1 Ge at 2.16 Å, 1 Cd at 2.56 Å (Ge–S–Cd 100°) and 3 Cs (1 at 3.80, 1 at 3.95 and 1 at 4.00 Å). S7 has 2 Ge at 2.25 and 2.26 Å (84° apart) and 3 Cs (1 at 3.70, 1 at 3.88 and 1 at 3.99 Å). S8 has 1 Ge at 2.16 Å, 1 Cd at 2.55 Å (Ge–S–Cd 106°) and 1 Cs at 3.60 Å. The shortest Ge–Ge distance is 3.03 Å and Cd–Ge 3.59 Å.", "Formation energy: −0.792 eV per atom, from bcc Cs (space group Im-3m), hcp Cd (space group P6_3/mmc), Ge (space group Fd-3m) and orthorhombic S₈ (space group Fddd).", "Magnetism: no moments.", "r²SCAN had relaxed the crystal to 29.93 Å³ per atom.", "Band gap (HSE06): no result, since the search for the band edges couldn't be completed."]}, "run_times": {"this_calculation": ["The learned potential PET-MAD, first guess at the structure, which DFT may not use (56 atoms): 31 s on 4 vCPUs (Intel Xeon).", "VASP, r²SCAN single point, 4 runs (56 atoms): from 6.3 min (2 k-points) to 49 min (16 k-points) on 16 vCPUs, summing to 1.8 h.", "The learned potential PET-OMat, finite-difference Hessian to precondition DFT's relaxation, 2 runs (56 atoms): 20 to 21 s each on 4 vCPUs (AMD EPYC).", "VASP, r²SCAN relaxation (56 atoms, 4 k-points, 5 steps): 69 min on 16 vCPUs (AMD EPYC).", "VASP, HSE06 relaxation (56 atoms, 2 k-points, 7 steps): 4.1 h on 32 vCPUs (Intel Xeon).", "VASP, r²SCAN single point with band energies (56 atoms, 8 k-points, bands at 57 k-points): 2.7 h on 16 vCPUs (AMD EPYC).", "Together these used 220 vCPU-hours."]}}